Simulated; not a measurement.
{"material": "amorphous Hf₀.₆Ga₀.₄O₁.₁N₀.₄₇ on InAs", "family": "amorphous insulators on silicon, germanium and other cubic channels", "design": {"channel": "InAs", "host": "Hf", "guest": "Ga", "share": 0.4, "nitrogen": 0.3}, "what": "one cell of amorphous Hf₀.₆Ga₀.₄O₁.₁N₀.₄₇", "formula": "Ga17Hf26N21O46", "method": "Quenched from the melt with the learned potential PET-MAD, which also gave the vibrations, and relaxed with its cell in r²SCAN (our DFT code). The gap with vibrations is from one snapshot, so its difference from the gap at rest is noisy. A gap is at Γ. It passes over one filled level for every 20 anions, and up to as many empty ones that are spread over fewer than ten atoms. The optical permittivity is from r²SCAN in VASP.", "check_against_measurements": {"summary": "This method failed its check, against internal photoemission from one group on 12 channels and photoemission from seven groups on silicon. Between channels, a change in the insulator's conduction edge over the channel's valence edge was 0.68 eV off (root mean square), where 0.5 was allowed and predicting no change gives 0.70. A change of insulator was 0.69 eV off for electrons, against 0.64, and 0.87 for holes, against 0.92. Without silica, both were about twice as far off as predicting no change. Against internal photoemission, the conduction edges of insulators other than silica lay 0.5 eV too low on silicon, on average, and 0.5 eV too high on germanium. Barriers for holes were 0.7 eV too high on average, and Al₂O₃'s and HfO₂'s on silicon 0.9 to 2.3 eV too high. Nine of the alloy channels weren't compared, SiGe among them. The channel's gap, which the barrier for electrons subtracts, is unchecked, as are the density, the permittivity and the bonds.", "properties": {}}, "caveats": ["By our own rule, a cell is partly crystallised if its cations' strongest Bragg peak is over half a perfect crystal's. Glassy ones have 0.15 to 0.4 of it, and some lie between.", "The hybrid's gaps of these glasses can miss those of real films by about 2 eV either way. Silica's is 9.9 eV against a measured 8.9 (Afanas'ev and Stesmans, 2000)."], "quench_ps": 14.1, "partly_crystallised": false, "density_g_cm3": 7.929, "optical_permittivity_zz": 4.46, "gap_ev": {"r2scan": 2.991, "hse06": 3.856, "dielectric_dependent_pbe0": 4.374, "dielectric_dependent_pbe0_with_vibrations": 4.476}, "cations": {"Ga": {"anions_around": 4.059, "median_bond_angstrom": 1.909}, "Hf": {"anions_around": 6.077, "median_bond_angstrom": 2.122}}, "largest_force_left_ev_angstrom": 0.023, "structure_from_learned_potential": {"lattice_angstrom": [[11.272, 0.0, 0.0], [0.0, 11.272, 0.0], [0.0, 0.0, 11.272]], "sites_fractional": [["Hf", 0.1191, 0.8522, 0.4319], ["O", 0.9867, 0.2588, 0.96], ["O", 0.1022, 0.5783, 0.9188], ["Hf", 0.5788, 0.2696, 0.0016], ["Ga", 0.9055, 0.4101, 0.2197], ["Hf", 0.341, 0.6222, 0.5702], ["O", 0.987, 0.4611, 0.0846], ["Hf", 0.127, 0.3094, 0.3635], ["Ga", 0.7721, 0.7688, 0.8167], ["O", 0.296, 0.2635, 0.4108], ["Ga", 0.032, 0.4189, 0.9155], ["O", 0.5182, 0.0033, 0.3869], ["Hf", 0.6459, 0.5171, 0.5664], ["Ga", 0.0413, 0.8835, 0.7576], ["Ga", 0.3535, 0.1802, 0.8381], ["Ga", 0.4191, 0.0365, 0.0732], ["O", 0.1356, 0.2502, 0.1911], ["Hf", 0.0199, 0.1285, 0.5535], ["Ga", 0.5117, 0.9633, 0.8565], ["O", 0.3114, 0.4562, 0.9875], ["O", 0.1053, 0.9576, 0.6028], ["O", 0.8585, 0.6551, 0.2054], ["N", 0.6876, 0.8866, 0.4882], ["Hf", 0.9327, 0.6206, 0.0181], ["O", 0.9124, 0.0024, 0.4794], ["O", 0.5073, 0.2528, 0.3354], ["Ga", 0.4062, 0.4685, 0.8529], ["N", 0.2654, 0.783, 0.5323], ["O", 0.5283, 0.9356, 0.1455], ["N", 0.0562, 0.9733, 0.909], ["O", 0.0403, 0.7569, 0.0773], ["O", 0.8613, 0.7815, 0.9522], ["N", 0.0106, 0.4648, 0.3482], ["Hf", 0.3934, 0.544, 0.1263], ["Hf", 0.2844, 0.2972, 0.1063], ["Hf", 0.9255, 0.6334, 0.3664], ["O", 0.9631, 0.1208, 0.7338], ["O", 0.5365, 0.6439, 0.0725], ["N", 0.6692, 0.3824, 0.6971], ["O", 0.2586, 0.5029, 0.4581], ["Ga", 0.8296, 0.0278, 0.7812], ["O", 0.5105, 0.5173, 0.2692], ["O", 0.7089, 0.0759, 0.6815], ["N", 0.526, 0.6772, 0.5642], ["Hf", 0.8447, 0.1897, 0.0468], ["Hf", 0.729, 0.2448, 0.5962], ["O", 0.7309, 0.1056, 0.3561], ["O", 0.1922, 0.5544, 0.6726], ["Hf", 0.2109, 0.3815, 0.6609], ["N", 0.1925, 0.8107, 0.7943], ["Ga", 0.4994, 0.328, 0.6459], ["N", 0.3326, 0.1245, 0.1818], ["O", 0.8882, 0.2388, 0.5378], ["Ga", 0.4774, 0.7764, 0.169], ["N", 0.74, 0.4311, 0.2238], ["O", 0.2383, 0.2056, 0.9581], ["Hf", 0.0894, 0.1472, 0.8618], ["N", 0.3704, 0.3262, 0.7523], ["O", 0.8231, 0.041, 0.9459], ["N", 0.0612, 0.1432, 0.372], ["O", 0.3755, 0.9245, 0.9551], ["N", 0.6922, 0.6315, 0.7501], ["N", 0.8734, 0.8709, 0.7199], ["Ga", 0.6246, 0.738, 0.4433], ["N", 0.3255, 0.7067, 0.1619], ["N", 0.4687, 0.4541, 0.5404], ["O", 0.7483, 0.305, 0.943], ["O", 0.7522, 0.5752, 0.0139], ["O", 0.4609, 0.3347, 0.1123], ["Hf", 0.4136, 0.4043, 0.3709], ["Hf", 0.6535, 0.9401, 0.2856], ["Hf", 0.1515, 0.0619, 0.2157], ["Hf", 0.2891, 0.9241, 0.6472], ["N", 0.4711, 0.907, 0.7024], ["O", 0.6923, 0.3619, 0.462], ["Ga", 0.1737, 0.7683, 0.1766], ["Hf", 0.5579, 0.0065, 0.5692], ["O", 0.241, 0.9786, 0.3545], ["Ga", 0.8406, 0.872, 0.5507], ["O", 0.3688, 0.047, 0.5448], ["Ga", 0.2099, 0.6456, 0.815], ["O", 0.2424, 0.0827, 0.7635], ["N", 0.6115, 0.7566, 0.2778], ["O", 0.9008, 0.5015, 0.8596], ["Ga", 0.2116, 0.901, 0.9387], ["Hf", 0.9428, 0.9107, 0.0566], ["O", 0.0291, 0.9249, 0.2781], ["Hf", 0.6777, 0.5941, 0.1805], ["O", 0.7544, 0.6158, 0.4523], ["N", 0.3856, 0.6208, 0.7794], ["O", 0.1193, 0.2847, 0.5515], ["O", 0.5522, 0.1886, 0.5747], ["O", 0.9564, 0.7676, 0.4869], ["O", 0.8077, 0.9468, 0.1906], ["O", 0.6699, 0.1836, 0.1267], ["Hf", 0.9035, 0.0665, 0.3067], ["O", 0.1923, 0.9211, 0.1048], ["O", 0.8729, 0.2396, 0.2273], ["O", 0.6262, 0.8435, 0.8624], ["Hf", 0.7249, 0.479, 0.8568], ["Hf", 0.5324, 0.7266, 0.7416], ["Ga", 0.1714, 0.5492, 0.3186], ["N", 0.108, 0.7009, 0.3196], ["N", 0.4932, 0.1223, 0.9215], ["O", 0.5537, 0.4318, 0.9145], ["Hf", 0.6818, 0.2755, 0.2965], ["O", 0.9847, 0.0779, 0.1221], ["N", 0.2725, 0.442, 0.2362], ["O", 0.1148, 0.3368, 0.7942], ["Hf", 0.3769, 0.1074, 0.3693]]}, "structure_after_r2scan": {"lattice_angstrom": [[11.322, -0.022, 0.117], [-0.022, 11.258, -0.075], [0.117, -0.075, 11.267]], "sites_fractional": [["Hf", 0.12, 0.8527, 0.4308], ["O", 0.985, 0.2587, 0.9609], ["O", 0.1012, 0.5779, 0.9182], ["Hf", 0.5799, 0.2683, 0.0002], ["Ga", 0.9076, 0.4087, 0.2192], ["Hf", 0.3408, 0.6236, 0.5696], ["O", 0.9887, 0.4627, 0.0839], ["Hf", 0.126, 0.312, 0.3665], ["Ga", 0.7716, 0.7694, 0.8173], ["O", 0.2951, 0.2641, 0.4081], ["Ga", 0.0323, 0.4178, 0.9153], ["O", 0.5178, 0.0046, 0.385], ["Hf", 0.645, 0.5168, 0.5654], ["Ga", 0.0399, 0.8818, 0.7575], ["Ga", 0.3523, 0.1804, 0.8398], ["Ga", 0.4184, 0.034, 0.0729], ["O", 0.1358, 0.2506, 0.1939], ["Hf", 0.0205, 0.1307, 0.5583], ["Ga", 0.5107, 0.9644, 0.8538], ["O", 0.3124, 0.4531, 0.989], ["O", 0.1054, 0.9561, 0.6016], ["O", 0.858, 0.655, 0.2056], ["N", 0.6878, 0.8879, 0.4859], ["Hf", 0.9325, 0.6204, 0.0171], ["O", 0.9078, 0.01, 0.4855], ["O", 0.5068, 0.2528, 0.3347], ["Ga", 0.4081, 0.4671, 0.8535], ["N", 0.2669, 0.7825, 0.5292], ["O", 0.5284, 0.9346, 0.1435], ["N", 0.0566, 0.971, 0.9092], ["O", 0.0391, 0.7563, 0.0773], ["O", 0.8629, 0.7807, 0.9509], ["N", 0.0108, 0.4663, 0.3464], ["Hf", 0.3969, 0.5417, 0.1248], ["Hf", 0.2852, 0.2957, 0.1087], ["Hf", 0.9257, 0.6348, 0.3644], ["O", 0.9651, 0.1178, 0.7383], ["O", 0.5396, 0.6429, 0.0726], ["N", 0.6662, 0.3822, 0.6947], ["O", 0.2597, 0.5073, 0.4561], ["Ga", 0.8272, 0.0287, 0.7807], ["O", 0.5127, 0.5162, 0.2688], ["O", 0.7072, 0.0773, 0.6829], ["N", 0.5269, 0.6763, 0.5655], ["Hf", 0.8431, 0.1885, 0.0476], ["Hf", 0.7287, 0.2441, 0.5918], ["O", 0.7296, 0.1107, 0.3626], ["O", 0.196, 0.552, 0.6748], ["Hf", 0.2162, 0.3797, 0.662], ["N", 0.1917, 0.8091, 0.792], ["Ga", 0.4997, 0.3273, 0.6448], ["N", 0.3319, 0.1235, 0.1825], ["O", 0.8931, 0.2468, 0.5529], ["Ga", 0.4785, 0.7749, 0.1676], ["N", 0.7426, 0.4301, 0.221], ["O", 0.2361, 0.2039, 0.961], ["Hf", 0.0893, 0.1452, 0.8648], ["N", 0.3717, 0.3248, 0.7542], ["O", 0.8234, 0.0405, 0.9465], ["N", 0.0572, 0.1471, 0.3741], ["O", 0.3742, 0.9232, 0.9533], ["N", 0.6917, 0.631, 0.7506], ["N", 0.8726, 0.8721, 0.7197], ["Ga", 0.6248, 0.7383, 0.4424], ["N", 0.3265, 0.7059, 0.1582], ["N", 0.4663, 0.4519, 0.5408], ["O", 0.7487, 0.3028, 0.942], ["O", 0.753, 0.5741, 0.0134], ["O", 0.4615, 0.3349, 0.112], ["Hf", 0.4135, 0.4044, 0.37], ["Hf", 0.6516, 0.9412, 0.2824], ["Hf", 0.1499, 0.0627, 0.2173], ["Hf", 0.2884, 0.9234, 0.6463], ["N", 0.47, 0.9057, 0.7001], ["O", 0.6938, 0.362, 0.4603], ["Ga", 0.1745, 0.7671, 0.1724], ["Hf", 0.5573, 0.0069, 0.5671], ["O", 0.2382, 0.9809, 0.3557], ["Ga", 0.8389, 0.875, 0.551], ["O", 0.3683, 0.0458, 0.5446], ["Ga", 0.2118, 0.6452, 0.8169], ["O", 0.2417, 0.0831, 0.7636], ["N", 0.6108, 0.7579, 0.2771], ["O", 0.9018, 0.4974, 0.8578], ["Ga", 0.2109, 0.9002, 0.9366], ["Hf", 0.9449, 0.9103, 0.0567], ["O", 0.0275, 0.9269, 0.2817], ["Hf", 0.6785, 0.593, 0.1811], ["O", 0.7535, 0.6158, 0.4495], ["N", 0.3865, 0.6197, 0.7823], ["O", 0.1231, 0.2844, 0.5537], ["O", 0.5509, 0.1871, 0.572], ["O", 0.9541, 0.7712, 0.4835], ["O", 0.8084, 0.95, 0.1925], ["O", 0.6674, 0.1827, 0.126], ["Hf", 0.9022, 0.0679, 0.3112], ["O", 0.1888, 0.9207, 0.1033], ["O", 0.8701, 0.2389, 0.2282], ["O", 0.6261, 0.8464, 0.8595], ["Hf", 0.7267, 0.4773, 0.8555], ["Hf", 0.5322, 0.7257, 0.7423], ["Ga", 0.1724, 0.5509, 0.3171], ["N", 0.1091, 0.7017, 0.317], ["N", 0.4902, 0.1228, 0.9228], ["O", 0.5547, 0.4306, 0.9152], ["Hf", 0.6809, 0.2758, 0.2953], ["O", 0.9858, 0.0782, 0.1228], ["N", 0.2745, 0.4426, 0.2366], ["O", 0.1187, 0.3356, 0.795], ["Hf", 0.3766, 0.1076, 0.3702]]}, "run_times": ["r²SCAN and HSE06 on the channel's crystal in our DFT code (8 atoms): 52 s on 16 vCPUs (AMD EPYC).", "melt, quench and vibrations of the glass with PET-MAD, 6 runs (110 atoms): 937 to 1,235 s each on 4 vCPUs (Intel Xeon).", "r²SCAN relaxation of the glass in our DFT code, 6 runs (110 atoms): 159 to 661 s each on 16 vCPUs (AMD EPYC, Intel Xeon).", "levels of the glass in our DFT code, once with HSE06 and twice with dielectric-dependent PBE0, 6 runs (110 atoms): 504 to 989 s each on 16 vCPUs (AMD EPYC, Intel Xeon).", "melt and quench of the insulator on the channel with PET-MAD, 10 runs (265 atoms): 1,214 to 2,891 s each on 16 vCPUs (AMD EPYC).", "r²SCAN relaxation of the stack in our DFT code, 10 runs (265 atoms): 368 to 1,745 s each on 16 vCPUs (AMD EPYC, Intel Xeon)."]}